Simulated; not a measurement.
{"series": "Ions by the loss of NC4H8 from MMe3(NC4H8), in the gas", "what_changes": "the central atom, M", "about": "These values are gathered from the members' own records, and the series may have further members that aren't given here. A pair of members is compared in the methods that have both. The methods disagree on it if two put it in opposite orders, each by more than any stated margin, and it's otherwise too close to tell if one is within that margin. Signs are counted likewise. A percentage is null where the mean size is within the margin. Agreement between methods doesn't show that they're right.", "quantities": [{"quantity": "the threshold at 0 K of dissociative attachment, with the electron on what is lost, in eV", "methods_and_checks": ["A threshold is the least energy that an electron has to bring for the parts at rest, with no barrier or resonance calculated, and a negative one means that the step gives out energy. Single points in PySCF, in a triple-zeta basis with diffuse functions (quadruple zeta for CCSD(T)), on ωB97X-D3(BJ) structures, with a shared spin–orbit shift and, unless the value is vertical, zero-point energy. A member may never have been made. Each ion has the lowest form that any start reached. Other isomers weren't searched for, and may lie lower. Thresholds of attachment aren't checked against measurements."], "members": [{"member": "e⁻ + SiMe3(NC4H8) → SiMe3 + NC4H8⁻", "ωB97M-V": 3.62, "PBE0-D3(BJ)": 3.39, "r²SCAN-D4": 3.22, "B2GP-PLYP-D3(BJ)": 3.51, "CCSD(T)": 3.5}, {"member": "e⁻ + GeMe3(NC4H8) → GeMe3 + NC4H8⁻", "ωB97M-V": 2.72, "PBE0-D3(BJ)": 2.63, "r²SCAN-D4": 2.46, "B2GP-PLYP-D3(BJ)": 2.76}, {"member": "e⁻ + SnMe3(NC4H8) → SnMe3 + NC4H8⁻", "ωB97M-V": 2.2, "PBE0-D3(BJ)": 2.12, "r²SCAN-D4": 1.94, "B2GP-PLYP-D3(BJ)": 2.22}], "agreement": {"margin": 0.05, "all methods": {"on_each_member's_sign": {"agree": 3, "disagree": 0}, "on_each_pair's_order": {"agree": 3, "disagree": 0}}, "PBE0-D3(BJ) against ωB97M-V": {"on_each_member's_sign": {"agree": 3, "disagree": 0}, "on_each_pair's_order": {"agree": 3, "disagree": 0}, "mean_difference": -0.133, "mean_absolute_difference_as_percent_of_the_mean_size": 4.7, "mean_absolute_difference_in_changes_between_members_as_percent_of_their_mean_size": 10.6}, "r²SCAN-D4 against ωB97M-V": {"on_each_member's_sign": {"agree": 3, "disagree": 0}, "on_each_pair's_order": {"agree": 3, "disagree": 0}, "mean_difference": -0.307, "mean_absolute_difference_as_percent_of_the_mean_size": 10.8, "mean_absolute_difference_in_changes_between_members_as_percent_of_their_mean_size": 9.9}, "B2GP-PLYP-D3(BJ) against ωB97M-V": {"on_each_member's_sign": {"agree": 3, "disagree": 0}, "on_each_pair's_order": {"agree": 3, "disagree": 0}, "mean_difference": -0.0167, "mean_absolute_difference_as_percent_of_the_mean_size": 2.0, "mean_absolute_difference_in_changes_between_members_as_percent_of_their_mean_size": 10.6}}}, {"quantity": "the threshold at 0 K of dissociative ionisation, in eV", "methods_and_checks": ["A threshold is the least energy that an electron has to bring for the parts at rest, with no barrier or resonance calculated, and a negative one means that the step gives out energy. Single points in PySCF, in a triple-zeta basis with diffuse functions (quadruple zeta for CCSD(T)), on ωB97X-D3(BJ) structures, with a shared spin–orbit shift and, unless the value is vertical, zero-point energy. A member may never have been made. Each ion has the lowest form that any start reached. Other isomers weren't searched for, and may lie lower. The check that follows covers only the members that are marked as within it. On 16 measured thresholds of dissociative ionisation (of halomethanes, three hydrides and three carbonyls), ωB97M-V is off by a mean of 0.25 eV (2.1%), which passes the limit of 3% that was set beforehand, as do its trends."], "members": [{"member": "e⁻ + SiMe3(NC4H8) → SiMe3⁺ + NC4H8 + 2 e⁻", "ωB97M-V": 10.17, "PBE0-D3(BJ)": 10.05, "r²SCAN-D4": 9.96, "B2GP-PLYP-D3(BJ)": 10.21, "CCSD(T)": 10.37}, {"member": "e⁻ + GeMe3(NC4H8) → GeMe3⁺ + NC4H8 + 2 e⁻", "ωB97M-V": 9.45, "PBE0-D3(BJ)": 9.32, "r²SCAN-D4": 9.27, "B2GP-PLYP-D3(BJ)": 9.54}, {"member": "e⁻ + SnMe3(NC4H8) → SnMe3⁺ + NC4H8 + 2 e⁻", "ωB97M-V": 9.0, "PBE0-D3(BJ)": 8.83, "r²SCAN-D4": 8.78, "B2GP-PLYP-D3(BJ)": 9.04}], "agreement": {"margin": 0.05, "all methods": {"on_each_member's_sign": {"agree": 3, "disagree": 0}, "on_each_pair's_order": {"agree": 3, "disagree": 0}}, "PBE0-D3(BJ) against ωB97M-V": {"on_each_member's_sign": {"agree": 3, "disagree": 0}, "on_each_pair's_order": {"agree": 3, "disagree": 0}, "mean_difference": -0.14, "mean_absolute_difference_as_percent_of_the_mean_size": 1.5, "mean_absolute_difference_in_changes_between_members_as_percent_of_their_mean_size": 4.3}, "r²SCAN-D4 against ωB97M-V": {"on_each_member's_sign": {"agree": 3, "disagree": 0}, "on_each_pair's_order": {"agree": 3, "disagree": 0}, "mean_difference": -0.203, "mean_absolute_difference_as_percent_of_the_mean_size": 2.1, "mean_absolute_difference_in_changes_between_members_as_percent_of_their_mean_size": 3.4}, "B2GP-PLYP-D3(BJ) against ωB97M-V": {"on_each_member's_sign": {"agree": 3, "disagree": 0}, "on_each_pair's_order": {"agree": 3, "disagree": 0}, "mean_difference": 0.0567, "mean_absolute_difference_as_percent_of_the_mean_size": 0.6, "mean_absolute_difference_in_changes_between_members_as_percent_of_their_mean_size": 4.3}}}, {"quantity": "the threshold at 0 K of dissociative attachment, with the electron on what remains, in eV", "methods_and_checks": ["A threshold is the least energy that an electron has to bring for the parts at rest, with no barrier or resonance calculated, and a negative one means that the step gives out energy. Single points in PySCF, in a triple-zeta basis with diffuse functions (quadruple zeta for CCSD(T)), on ωB97X-D3(BJ) structures, with a shared spin–orbit shift and, unless the value is vertical, zero-point energy. A member may never have been made. Each ion has the lowest form that any start reached. Other isomers weren't searched for, and may lie lower. Thresholds of attachment aren't checked against measurements."], "members": [{"member": "e⁻ + SiMe3(NC4H8) → SiMe3⁻ + NC4H8", "ωB97M-V": 3.2, "PBE0-D3(BJ)": 3.09, "r²SCAN-D4": 2.98, "B2GP-PLYP-D3(BJ)": 3.27, "CCSD(T)": 3.2}, {"member": "e⁻ + GeMe3(NC4H8) → GeMe3⁻ + NC4H8", "ωB97M-V": 2.0, "PBE0-D3(BJ)": 1.95, "r²SCAN-D4": 1.78, "B2GP-PLYP-D3(BJ)": 2.13}, {"member": "e⁻ + SnMe3(NC4H8) → SnMe3⁻ + NC4H8", "ωB97M-V": 1.13, "PBE0-D3(BJ)": 1.06, "r²SCAN-D4": 0.87, "B2GP-PLYP-D3(BJ)": 1.19}], "agreement": {"margin": 0.05, "all methods": {"on_each_member's_sign": {"agree": 3, "disagree": 0}, "on_each_pair's_order": {"agree": 3, "disagree": 0}}, "PBE0-D3(BJ) against ωB97M-V": {"on_each_member's_sign": {"agree": 3, "disagree": 0}, "on_each_pair's_order": {"agree": 3, "disagree": 0}, "mean_difference": -0.0767, "mean_absolute_difference_as_percent_of_the_mean_size": 3.6, "mean_absolute_difference_in_changes_between_members_as_percent_of_their_mean_size": 2.9}, "r²SCAN-D4 against ωB97M-V": {"on_each_member's_sign": {"agree": 3, "disagree": 0}, "on_each_pair's_order": {"agree": 3, "disagree": 0}, "mean_difference": -0.233, "mean_absolute_difference_as_percent_of_the_mean_size": 11.1, "mean_absolute_difference_in_changes_between_members_as_percent_of_their_mean_size": 1.9}, "B2GP-PLYP-D3(BJ) against ωB97M-V": {"on_each_member's_sign": {"agree": 3, "disagree": 0}, "on_each_pair's_order": {"agree": 3, "disagree": 0}, "mean_difference": 0.0867, "mean_absolute_difference_as_percent_of_the_mean_size": 4.1, "mean_absolute_difference_in_changes_between_members_as_percent_of_their_mean_size": 3.4}}}]}